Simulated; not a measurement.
{"formula": "Ti2O3", "space_group": "R-3c", "property": "the elastic constants, and the bulk, shear and Young's moduli", "method": {"name": "small strains, starting from the crystal as relaxed in AM05", "program": "VASP 6.6.1", "run_in": "AM05", "as_run": ["VASP strained the relaxed crystal, in AM05."], "in_general": "The cell is strained slightly along each independent direction, its atoms are relaxed, and the elastic constants are read from the stresses, in the ground state's own method and magnetic order. The moduli are Hill's means for a dense polycrystal at 0 K. They say how a perfect crystal gives at first, and nothing of when it yields or breaks. Our DFT code, VASP or ABINIT gives the forces and stresses, and our own scripts fit the constants to them. Outside our DFT code they also relax the atoms, and they correct VASP's stress for its cutoff."}, "notes": ["VASP strained the relaxed crystal, in AM05."], "values": {"bulk_modulus_in_GPa": 228, "shear_modulus_in_GPa": 90, "Young's_modulus_in_GPa": 239}, "structure": {"cell": {"a": 5.04, "c": 13.882}, "sites": [["Ti", "12c", 0, 0, 0.1548], ["O", "18e", 0.3119, 0, 0.25]], "relaxed_in": "AM05", "starting_structure": "a measured one from the Crystallography Open Database"}, "notes_on_the_results": {"notes": ["Elastic constants in GPa (atoms relaxed under strains of about 2%, x along a and y in the plane of a and b): C₁₁ = 349, C₁₂ = 174, C₁₃ = 168, C₃₃ = 330, C₄₄ = 96.7, C₁₄ = −7.6.", "A polycrystal, by Hill's mean: bulk modulus 228 GPa, shear modulus 90.3 GPa, Young's modulus 239 GPa, Poisson's ratio 0.32."]}, "run_times": {"this_calculation": ["The learned potential PET-OMat, finite-difference Hessian to precondition DFT's relaxation, 4 runs (10 atoms): 8 to 9 s each on 4 vCPUs (AMD EPYC), summing to 34 s.", "VASP, AM05 relaxation in a fixed cell for the elastic constants, 4 runs (10 atoms, 12×12×12 k-mesh): from 17 min to 30 min (both of those: 4 steps) on 16 vCPUs, summing to 92 min.", "Together these used 24 vCPU-hours."]}}